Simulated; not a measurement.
{"formula": "TlCrO4", "space_group": "Pnma", "property": "orbital make-up of the electronic states", "method": {"name": "r²SCAN, with Löwdin's projections of the states", "program": "our DFT code", "known_error": "In our tests on 61 crystals, our DFT code and VASP agreed within 0.05 eV on a centre and 1 point on a share nine times in ten, but another choice of orbitals often changes a share by 10 to 60% of itself, and typically moves a centre by 0.1 eV, or by 0.3 for an early metal's d and 0.7 for a metal's p."}, "notes": ["Our DFT code projects the states on free atoms' orbitals, made orthogonal by Löwdin's method, and our own script averages over energy, so counts and shares are approximate.", "A shell's centre is the mean energy of the middle 80% of its filled states, over all its element's atoms, and its marks are the means around their 10% and 90% points. Its count includes its share of the bonds, so a formally empty shell has one too.", "What a shell has below the lowest energy that is counted, as in the 2s bands of N, O and F, is left out, so its count can be short.", "Energies are from the valence-band top, and states are counted down to −12 eV, or −17 for Tl 6s. A shell may have gaps between its marks, so its centre is a mean and needn't be a level. Weight in a distant band can pull a mark far out, and the centre too.", "The shares of the highest filled and the lowest empty state are means over any states that are degenerate with them. Those within 0.3 eV can differ, since a flatter band nearby can outweigh that state.", "The rest of the states lies in shells that aren't named, such as most elements' outer s, or in no orbital, as between the atoms. Most metals' empty p shells aren't projected on, so their neighbours' counts and shares take in part of that weight.", "These states are calculated without spin–orbit coupling, which would split Tl 6p.", "The remaining notes are on the crystal's structure and ground state.", "The gap in r²SCAN is typically 20 to 30% too narrow, by our tests."], "structure": {"cell": {"a": 14.868, "b": 5.702, "c": 8.711}, "sites": [["Tl", "4c", 0.1063, 0.25, 0.1796], ["Tl", "4c", 0.3717, 0.25, 0.0466], ["Cr", "4c", 0.0323, 0.25, 0.7791], ["Cr", "4c", 0.2851, 0.25, 0.4804], ["O", "4c", 0.0221, 0.25, 0.9665], ["O", "4c", 0.1343, 0.25, 0.7279], ["O", "4c", 0.1833, 0.25, 0.4034], ["O", "4c", 0.3589, 0.25, 0.3488], ["O", "8d", 0.0183, 0.5128, 0.2962], ["O", "8d", 0.2036, 0.5096, 0.0874]], "relaxed_in": "r²SCAN", "starting_structure": "a calculated one from the Materials Project"}, "values": {"filled_shells": {"Tl 6s": {"electrons_per_atom": 1.3, "centre_eV": -2.62, "lower_mark_eV": -5.9, "upper_mark_eV": -0.2}, "Tl 6p": {"electrons_per_atom": 0.5, "centre_eV": -3.23, "lower_mark_eV": -4.5, "upper_mark_eV": -0.9}, "Cr 3d": {"electrons_per_atom": 3.9, "centre_eV": -3.56, "lower_mark_eV": -4.6, "upper_mark_eV": -2.3}, "O 2p": {"electrons_per_atom": 4.7, "centre_eV": -2.08, "lower_mark_eV": -4.4, "upper_mark_eV": -0.4}}, "shares_within_0.3_eV_of_the_valence_band_top_percent": {"O 2p": 80, "Tl 6s": 14, "Cr 3d": 3, "Tl 6p": 1, "the rest": 3}, "shares_within_0.3_eV_of_the_conduction_band_bottom_percent": {"Cr 3d": 40, "O 2p": 28, "Tl 6s": 21, "Tl 6p": 2, "the rest": 9}, "shares_of_the_highest_filled_state_percent": {"O 2p": 54, "Tl 6s": 38, "Cr 3d": 2, "Tl 6p": 2, "the rest": 4}, "shares_of_the_lowest_empty_state_percent": {"Cr 3d": 41, "O 2p": 26, "Tl 6s": 22, "Tl 6p": 2, "the rest": 10}}, "ground_state": {"method": "r²SCAN", "program": "our DFT code", "energy_above_hull_meV_per_atom": 0, "magnetic_order": "none"}, "run_times": {"this_property": ["Our DFT code, r²SCAN single point with density of states (48 atoms, 45 k-points, 280-point k-mesh for the density of states): 2.2 min on 16 vCPUs (AMD EPYC)."]}}